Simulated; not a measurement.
{"formula": "AgGaSe2", "space_group": "I-42d", "property": "relaxed structure and ground state", "method": {"name": "PBE0", "program": "dft", "in_general": "The crystal is relaxed with density functional theory in a plane-wave PAW code, using PBE0, a hybrid functional with a quarter of exact exchange, with spin. DFT starts from a learned potential's guess (PET-MAD or PET-OMat) where that lies near the starting structure, and from the starting structure too where the guess goes far. A few collinear magnetic orders are tried wherever a moment survives, and the relaxation keeps the starting symmetry unless such an order lowers it. All this is at 0 K, for perfectly ordered crystals, without zero-point energy, spin–orbit coupling, a Hubbard U or long-range dispersion forces. Here r²SCAN relaxes each crystal first and searches its magnetic orders. PBE0 then relaxes it again on a coarser k-mesh, and its energy is corrected to the usual mesh by the change that r²SCAN shows between the two. In HSE06, where we tested it, that leaves an error of about 2 meV per atom in an insulator, and up to 20 in a metal. Where both functionals give a crystal no moments and a gap of over 0.15 eV, and r²SCAN shows that the coarser mesh displaces its structure, that is corrected in the same way.", "caveats": ["PBE0 is meant for wide gaps. In our tests, those that it put under 5 eV were 0.5 eV too wide on average, though ZnO's and AgCl's were a little too narrow."]}, "values": {"volume_Å3_per_atom": 25.07, "density_g_per_cm3": 5.56, "formation_energy_eV_per_atom": -0.591, "band_gap_eV": 2.01, "least_direct_gap_eV": 2.01, "magnetic_order": "none"}, "structure": {"cell": {"a": 6.026, "c": 11.046}, "sites": [["Ag", "4a", 0, 0, 0], ["Ga", "4b", 0, 0, 0.5], ["Se", "8d", 0.2839, 0.25, 0.125]], "relaxed_in": "PBE0", "starting_structure": "a measured one from the Crystallography Open Database", "before_relaxation": {"space_group": "I-42d", "cell": {"a": 5.973, "c": 10.88}, "sites": [["Ag", "4a", 0, 0, 0], ["Ga", "4b", 0, 0, 0.5], ["Se", "8d", 0.27, 0.25, 0.125]]}}, "measured": ["Measured at an unlisted temperature: a = 5.973 Å and c = 10.880 Å (Hahn et al., Zeitschrift für anorganische und allgemeine Chemie, 1953; COD 1509351). The relaxed volume is 3.3% larger. In the measured cell, the relaxed fractional coordinates put every atom within 0.09 Å of its measured place."], "notes_on_the_results": {"notes": ["Relaxed AgGaSe₂: space group I-42d, 8 atoms in the primitive cell, 25.07 Å³ per atom, 5.56 g/cm³", "Neighbours: Ag has 4 Se at 2.67 Å [AgSe₄ tetrahedron, angles 106 to 118°]. Ga has 4 Se at 2.42 Å [GaSe₄ tetrahedron]. Se has 2 Ga at 2.42 Å and 2 Ag at 2.67 Å.", "Formation energy: −0.591 eV per atom, from fcc Ag (space group Fm-3m), α-Ga (space group Cmce) and trigonal Se (space group P3_121).", "Magnetism: no moments. No lower state with moments came from a search in r²SCAN, or from a start with high spins in PBE0.", "r²SCAN had relaxed the crystal to 24.87 Å³ per atom.", "Band gap (PBE0): 2.01 eV, direct, at Γ. On this structure r²SCAN's gap is 0.84 eV, and direct. PBE0 is meant for wide gaps. In our tests, those that it put under 5 eV were 0.5 eV too wide on average, though ZnO's and AgCl's were a little too narrow."]}, "run_times": {"this_calculation": ["r²SCAN single point, 5 runs (8 atoms): from 7 s (75 k-points) to 33 s (6×6×6 k-mesh) on 4 vCPUs (Intel Xeon), summing to 95 s.", "r²SCAN relaxation (8 atoms, 5×5×5 k-mesh, 4 steps): 30 s on 4 vCPUs (Intel Xeon 6975P-C).", "PBE0 single point, 5 runs (8 atoms, 75 k-points): from 28 s to 92 s (spin-polarised) on 16 vCPUs (Intel Xeon), summing to 4.9 min.", "PBEsol+U single point (8 atoms, 16 k-points, spin-polarised): 12 s on 4 vCPUs (Intel Xeon Platinum 8488C).", "PBE0 relaxation (8 atoms, 75 k-points, 4 steps): 2.8 min on 16 vCPUs (Intel Xeon).", "r²SCAN single point with band energies, 2 runs (8 atoms, 5×5×5 k-mesh): 12 s (bands at 3 k-points) and 40 s (bands at 70 k-points) on 4 vCPUs (Intel Xeon).", "PBE0 single point with band energies (8 atoms, 75 k-points, bands at 2 k-points): 93 s on 16 vCPUs (Intel Xeon).", "Together these used 2.7 vCPU-hours."]}}